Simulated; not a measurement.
{"formula": "Mg2AsN3", "space_group": "Cmc2_1", "property": "point defect", "of": {"defect": "Al on Mg's site"}, "method": {"name": "HSE06 supercell at one k-point, with the atoms held where r²SCAN left them after a search in PBEsol, and corrected for its size", "program": "VASP 6.6.1, with our DFT code for the band gap and the permittivities, and pydefect 0.10.1 for the correction"}, "notes": ["Charges from +1 to −1 were calculated, in a supercell of 72 atoms whose images lie 9.9 Å apart. There, at one mean-value k-point, away from Γ, VASP relaxed eleven defect structures with PBEsol, and then, with r²SCAN, the best at each charge that the defect held. A relaxation stops, often at its first step in the second functional, once it is predicted to gain under 4 meV more in the first or 8 meV in the second, and that gain is counted. One that runs out of steps may have up to 50 meV left. The size correction (after Kumagai and Oba) uses a static permittivity of 7.6 to 10.5 by axis.", "Only the nearest neighbours are listed, so longer bonds may be left out.", "The remaining notes are on the crystal's structure and ground state.", "The gap in r²SCAN is typically 20 to 30% too narrow, by our tests."], "caution": "Some of these results are doubtful; see the notes after them.", "structure": {"cell": {"a": 9.93, "b": 5.745, "c": 5.036}, "sites": [["Mg", "8b", 0.1661, 0.163, 0], ["As", "4a", 0, 0.3334, 0.5005], ["N", "4a", 0, 0.3675, 0.8674], ["N", "8b", 0.1494, 0.1884, 0.4138]], "relaxed_in": "r²SCAN", "starting_structure": "a calculated one, made by putting other elements into a structure from the Materials Project or the Crystallography Open Database and relaxing it with the learned potential PET-OMat"}, "values": {"host_band_gap_eV": 4.1, "stable_charges": null, "transition_levels": [{"charges": "+1/-1", "above_valence_band_eV": null, "below_conduction_band_eV": null}]}, "ground_state": {"method": "r²SCAN", "program": "our DFT code", "energy_above_hull_meV_per_atom": 0, "magnetic_order": "none"}, "notes_on_the_results": {"notes": ["VASP then ran HSE06 on three of the defect's structures and on the perfect cell, with the atoms held. Those are the states that were stable in r²SCAN or might become so, and the hybrid hasn't tested any other charge. The valence-band top is the perfect cell's highest level, moved by r²SCAN's step from its k-point to the true top, and the gap of 4.1 eV is HSE06's by our DFT code.", "As the Fermi level rises through the gap, the defect's charge seems to go from +1 to −1. (+1/−1) isn't settled: at a charge of 0, the study in r²SCAN, with self-interaction taken out, traps its electron, and the hybrid binds it less than that study does, and by under 0.6 eV if at all, on a structure from that study. Whatever that state's energy, the charges +1 and −1 cross 3.63 eV above the valence-band top and 0.47 eV below the conduction-band bottom, so the donor level is at least that deep. The charge of −1 may not be stable at all, since the state at a charge of 0 may lie lower.", "Counting from the valence-band top, the study from r²SCAN's energies, in the same gap, has (+1/0) at 3.43 eV; (0/−1) unsettled at 3.78 eV. That study's energy at a charge of 0 isn't plain r²SCAN's, whose self-interaction tends to spread a carrier. The trapped electron's energy is taken from its orbital, as calculated in the same structure without that carrier. Not all of that study's levels are settled.", "At a charge of +1, it has 4 N at 1.91 to 1.99 Å, where Mg had 4 N at 2.07 to 2.13 Å. At a charge of −1, it has 4 N at 1.88 to 1.97 Å, where Mg had 4 N at 2.07 to 2.13 Å, and one N atom has moved 1.0 Å towards the defect's site.", "With self-interaction taken out, the study in r²SCAN traps an electron 0.67 eV from the conduction-band bottom, at a charge of 0. Methods can differ by half an eV or more on such a carrier, even on one structure.", "At a charge of −1 the extra electrons spread widely from each of the search's usual starting structures that settled in PBEsol, whose conduction band lies too low. So four distorted starting structures were relaxed again at a k-point where that band lies 0.71 eV higher. The lowest structure that kept those electrons localised was relaxed in r²SCAN at the usual k-point, and kept them there too.", "These further numbers aren't settled. A state at a charge of 0 isn't counted, since a carrier is bound less than in r²SCAN with its self-interaction taken out. If it is counted, then by HSE06's own states, at +1, 0 and −1, the metastable (+1/0) lies 0.03 eV below the conduction-band bottom.", "HSE06 often makes so wide a gap too narrow, by a few tenths of an eV or, in the widest, by over 2 eV, so levels may lie further from one edge or both than is given, and one just inside the true gap may be missed."], "on_the_method": {"known_error": "Twenty donors' levels were 0.13 eV from measured ones on average, but the eight deeper than 0.1 eV were 0.3 off and the worst 1.2."}}, "run_times": {"this_property": ["Our DFT code, r²SCAN single point (12 atoms, 72 k-points): 6 s on 4 vCPUs (Intel Xeon 6975P-C).", "Our DFT code, HSE06 single point with band energies (12 atoms, 36 k-points, bands at 3 k-points): 38 s on 16 vCPUs (Intel Xeon).", "Our DFT code, r²SCAN single point with band energies (12 atoms, 126 k-points, bands at 4 k-points): 8 s on 4 vCPUs (AMD EPYC 9R14).", "Our DFT code, r²SCAN DFPT Γ-point phonons, permittivity and Born charges with their ground state (12 atoms, 72 k-points, further k-points of its own for the field's response): 28 s on 16 vCPUs (AMD EPYC).", "pydefect, finite-size charge corrections, 20 runs: 2 to 3 s each on 4 vCPUs, summing to 41 s.", "Its runs, timed or not, include those on the perfect crystal, and the semilocal search for the defect's structures."]}}